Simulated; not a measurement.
{"formula": "MgZnSe2", "space_group": "Pmn2_1", "property": "point defect", "of": {"defect": "Pr on Zn's site"}, "method": {"name": "HSE06 supercell at one k-point, with the atoms held where r²SCAN+rVV10 left them after a search in PBEsol, and corrected for its size, with the 4f electrons of Pr held in the core, as many as Pr³⁺ has", "program": "VASP 6.6.1, with our DFT code for the band gap and the permittivities, and pydefect 0.10.1 for the correction", "known_error": "This sort of defect wasn't checked systematically, but donors' levels deeper than 0.1 eV were 0.3 eV from measured ones on average, and anion vacancies' 0.5 eV; any level at which the 4f shell of Pr gains or loses an electron is missing, and so is any charge that needs one."}, "notes": ["Charges from +1 to −1 were calculated, in a supercell of 48 atoms whose images lie 9.8 Å apart. There, at one mean-value k-point, away from Γ, VASP relaxed twelve defect structures with PBEsol, and then, with r²SCAN+rVV10, the best at each charge that the defect held. A relaxation stops, often at its first step in the second functional, once it is predicted to gain under 4 meV more in the first or 8 meV in the second, and that gain is counted. One that runs out of steps may have up to 50 meV left. The size correction (after Kumagai and Oba) uses a static permittivity of 7.6 to 8.2 by axis.", "The 4f electrons of Pr are held in the core, so any band edge, level or trapping that they would bring is left out.", "Only the nearest neighbours are listed, so longer bonds may be left out.", "The remaining notes are on the crystal's structure and ground state.", "The gap in r²SCAN+rVV10 is typically 20 to 30% too narrow, by our tests."], "caution": "Some of these results are doubtful; see the notes after them.", "values": {"host_band_gap_eV": 3.01, "stable_charges": [1, 0], "transition_levels": [{"charges": "+1/0", "above_valence_band_eV": 2.97, "below_conduction_band_eV": 0.04, "kind": "shallow donor"}]}, "structure": {"cell": {"a": 4.079, "b": 7.131, "c": 6.657}, "sites": [["Mg", "2a", 0, 0.0864, 0], ["Zn", "2a", 0, 0.4209, 0.499], ["Se", "2a", 0, 0.0958, 0.6168], ["Se", "2a", 0, 0.4262, 0.129]], "relaxed_in": "r²SCAN+rVV10", "starting_structure": "a calculated one from the Alexandria database"}, "ground_state": {"method": "r²SCAN+rVV10", "program": "our DFT code", "energy_above_hull_meV_per_atom": 27, "magnetic_order": "none"}, "notes_on_the_results": {"notes": ["VASP then ran HSE06 on four of the defect's structures and on the perfect cell, with the atoms held. Those are the states that were stable in r²SCAN or might become so, and the hybrid hasn't tested any other charge. The valence-band top is the perfect cell's highest level, moved by r²SCAN's step from its k-point to the true top, and the gap of 3.0 eV is HSE06's by our DFT code.", "As the Fermi level rises through the gap, the defect's charge goes from +1 to 0. (+1/0) is shallow: no deeper state of its electron was found, and a hydrogen-like model with a calculated band mass of 0.18 free-electron masses binds it by roughly 0.04 eV. No negative state was found to be stable in the gap (though the crossing (+1/−1) lies only 0.05 eV inside the conduction band).", "Counting from the valence-band top, the study from r²SCAN+rVV10's energies, in the same gap, has (+1/0) at 2.92 eV; (0/−1) at 3.01 eV. That study's energy at a charge of 0 isn't plain r²SCAN's, whose self-interaction tends to spread a carrier. The trapped electron's energy is taken from its orbital, as calculated in the same structure without that carrier.", "At a charge of +1, it has 4 Se at 2.79 to 2.84 Å, where Zn had 4 Se at 2.46 Å.", "A shallow level's depth isn't the hybrid's own, since the model takes its mass and permittivity from the study in r²SCAN. HSE06 often makes so wide a gap too narrow, by a few tenths of an eV or, in the widest, by over 2 eV, so levels may lie further from one edge or both than is given, and one just inside the true gap may be missed.", "Another form of this crystal is 3 meV per atom lower, so this one may be unstable to a distortion that this supercell can't hold."]}, "run_times": {"this_property": ["Our DFT code, r²SCAN single point, 2 runs (8 atoms): 9 s (54 k-points) and 15 s (192 k-points) on 4 vCPUs (AMD EPYC).", "Our DFT code, r²SCAN single point with band energies, 3 runs (8 atoms): from 8 s (54 k-points, bands at 4 k-points) to 15 s (108 k-points, bands at 4 k-points) on 4 vCPUs (AMD EPYC), summing to 37 s.", "Our DFT code, HSE06 single point (8 atoms, 54 k-points): 28 s on 16 vCPUs (AMD EPYC).", "Our DFT code, r²SCAN DFPT Γ-point phonons, permittivity and Born charges with their ground state (8 atoms, 90 k-points, further k-points of its own for the field's response): 63 s on 16 vCPUs (AMD EPYC).", "pydefect, finite-size charge corrections, 21 runs: 2 to 3 s each on 4 vCPUs (AMD EPYC), summing to 45 s.", "Its runs, timed or not, include those on the perfect crystal, and the semilocal search for the defect's structures."]}}